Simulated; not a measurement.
{"formula": "Cu5AlGe", "space_group": "P4/mmm", "property": "orbital make-up of the electronic states", "method": {"name": "r²SCAN, with Löwdin's projections of the states", "program": "our DFT code", "known_error": "In our tests on 61 crystals, our DFT code and VASP agreed within 0.05 eV on a centre and 1 point on a share nine times in ten, but another choice of orbitals often changes a share by 10 to 60% of itself, and typically moves a centre by 0.1 eV, or by 0.3 for an early metal's d and 0.7 for a metal's p."}, "notes": ["Our DFT code projects the states on free atoms' orbitals, made orthogonal by Löwdin's method, and our own script averages over energy, so counts and shares are approximate.", "A shell's centre is the mean energy of the middle 80% of its filled states, over all its element's atoms, and its marks are the means around their 10% and 90% points. Its count includes its share of the bonds, so a formally empty shell has one too.", "Energies are from the Fermi level, and states are counted down to −12 eV, or −17 for Al 3p, Ge 4s and Ge 4p. A shell may have gaps between its marks, so its centre is a mean and needn't be a level. Weight in a distant band can pull a mark far out, and the centre too.", "Densities of states are of both spins, and are converged to about 5%, except beside narrow peaks and in dips. Those at the Fermi level are averaged over about 0.1 eV, so beside a steep edge they take in its tail.", "The rest of the states lies in shells that aren't named, such as most elements' outer s, or in no orbital, as between the atoms. Most metals' empty p shells aren't projected on, so their neighbours' counts and shares take in part of that weight."], "structure": {"cell": {"a": 3.854, "c": 6.245}, "sites": [["Cu", "1a", 0, 0, 0], ["Cu", "4i", 0, 0.5, 0.2667], ["Al", "1c", 0.5, 0.5, 0], ["Ge", "1b", 0, 0, 0.5]], "relaxed_in": "r²SCAN", "starting_structure": "a calculated one from the Alexandria database"}, "values": {"filled_shells": {"Cu 3d": {"electrons_per_atom": 9.7, "centre_eV": -3.5, "lower_mark_eV": -4.8, "upper_mark_eV": -2.4}, "Al 3p": {"electrons_per_atom": 2.9, "centre_eV": -3.72, "lower_mark_eV": -7.2, "upper_mark_eV": -0.5}, "Ge 4s": {"electrons_per_atom": 1.6, "centre_eV": -9.39, "lower_mark_eV": -11.3, "upper_mark_eV": -2.5}, "Ge 4p": {"electrons_per_atom": 3.5, "centre_eV": -3.91, "lower_mark_eV": -6.6, "upper_mark_eV": -0.7}}, "states_at_the_fermi_level_per_eV_per_atom": 0.3, "mean_states_per_eV_per_atom_in_ranges_from_the_fermi_level": {"−1.5 to 0 eV": 0.37, "−0.3 to 0 eV": 0.31, "0 to 0.3 eV": 0.3, "0 to 1.5 eV": 0.25}, "shares_at_the_fermi_level_percent": {"Cu 3d": 27, "Al 3p": 23, "Ge 4p": 23, "Ge 4s": 3, "the rest": 24}, "states_at_the_fermi_level_per_eV_per_atom_of_its_element": {"Cu 3d": 0.11, "Al 3p": 0.48, "Ge 4s": 0.057, "Ge 4p": 0.48}}, "ground_state": {"method": "r²SCAN", "program": "our DFT code", "energy_above_hull_meV_per_atom": 102, "magnetic_order": "none"}, "notes_on_the_results": {"notes": ["Within 1.5 eV of the Fermi level the density of states, per eV and atom and averaged over about 0.1 eV, is highest (0.42) at −0.85 eV. Within 1.5 eV of the Fermi level it is lowest (0.22) at the upper end of that range."]}, "run_times": {"this_property": ["Our DFT code, r²SCAN single point with density of states (7 atoms, 486 k-points, 3,179-point k-mesh for the density of states): 35 s on 4 vCPUs (Intel Xeon)."]}}